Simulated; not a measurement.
{"formula": "MnPS3", "space_group": "C2/m", "property": "relaxed structure and ground state", "method": {"name": "r²SCAN", "program": "ABINIT 10.8.3", "in_general": "The crystal is relaxed with density functional theory in ABINIT, a plane-wave PAW code, using r²SCAN, a meta-GGA functional, with spin. DFT starts from a learned potential's guess (PET-MAD or PET-OMat) where that lies near the starting structure, and from the starting structure too where the guess goes far. A few collinear magnetic orders are tried wherever a moment survives, and the relaxation keeps the starting symmetry unless such an order lowers it. All this is at 0 K, for perfectly ordered crystals, without zero-point energy, spin–orbit coupling, a Hubbard U or long-range dispersion forces. ABINIT's PAW files are the JTH set, which was made with PBE."}, "values": {"volume_Å3_per_atom": 21.51, "density_g_per_cm3": 2.81, "formation_energy_eV_per_atom": -0.664, "band_gap_eV": 1.99, "least_direct_gap_eV": 2.05, "magnetic_order": "antiferromagnetic", "net_spin_moment_μB_per_formula_unit": 0.0, "largest_atomic_spin_moment_μB": 4.36}, "structure": {"cell": {"a": 6.066, "b": 10.514, "c": 7.032, "beta": 106.45}, "sites": [["Mn", "4g", 0, 0.1671, 0], ["P", "4i", 0.4462, 0, 0.837], ["S", "4i", 0.2546, 0, 0.2391], ["S", "8j", 0.2407, 0.3382, 0.2398]], "relaxed_in": "r²SCAN", "starting_structure": "a calculated one from the Materials Project", "before_relaxation": {"space_group": "C2/m", "cell": {"a": 6.076, "b": 10.515, "c": 7.053, "beta": 106.48}, "sites": [["Mn", "4g", 0, 0.1668, 0], ["P", "4i", 0.4462, 0, 0.8378], ["S", "4i", 0.2564, 0, 0.2391], ["S", "8j", 0.2405, 0.3387, 0.2391]]}}, "notes_on_the_results": {"notes": ["Relaxed MnPS₃: space group C2/m, 10 atoms in the primitive cell, 21.51 Å³ per atom, 2.81 g/cm³", "Neighbours: Mn has 6 S at 2.61 Å [MnS₆ octahedron, angles 86 to 96°]. P has 3 S at 2.03 Å and 1 P at 2.20 Å. S1 has 1 P at 2.03 Å and 2 Mn at 2.61 Å. S2 has 1 P at 2.03 Å and 2 Mn at 2.61 Å. The shortest Mn–Mn distance is 3.50 Å.", "The strongest bonds, judged by their lengths, form layers, and the shortest contact between those is S–S at 4.02 Å.", "Formation energy: −0.664 eV per atom, from antiferromagnetic δ-Mn (space group Im-3m, lower in r²SCAN than its usual form), black P (space group Cmce; measured enthalpies usually start from red P or else from white P, which lies higher) and orthorhombic S₈ (space group Fddd).", "Magnetism: antiferromagnetic, with no net moment. Spins are opposed in all of the Mn–Mn pairs at 3.50 Å and in all at 3.51 Å. The spins form alternating (010) layers, 1.7 to 3.5 Å apart. The moments within atomic spheres, whose radii are about 0.4 of each atom's shortest bond and so grow with it, are Mn ±4.36 μB.", "This is the lowest state found from 12 collinear starts. On the structure relaxed from parallel spins, rougher runs with fewer k-points give the states these energies in meV per Mn, by the share of Mn–Mn pairs that are opposed: this order (all at 3.51 Å, 3/5 at 7.03 Å and all at 7.05 Å), −53; all at 3.51 Å, all at 7.03 Å and none at 7.05 Å, −44; 1/3 at 3.51 Å, all at 7.03 Å and half at 7.05 Å, −40; 1/3 at 3.51 Å, 3/5 at 7.03 Å and half at 7.05 Å, −35; parallel, 0. With each relaxed and with the full k-points, this state lies 54 meV per Mn below parallel spins. The list leaves out further states, from −33 up.", "Band gap (r²SCAN): 1.99 eV, indirect, from a point near k = (0.56, 0, −0.66) to a point near k = (0.66, 0, −0.37). The least direct gap is 2.05 eV, at a point near k = (0.35, 1, −0.33). Here k is in the reciprocal axes of the conventional cell."]}, "run_times": {"this_calculation": ["ABINIT, r²SCAN single point, 16 runs (spin-polarised, light settings): from 2.6 min (10 atoms, 24 k-points) to 14 min (20 atoms, 12 k-points) on 16 vCPUs, summing to 2.2 h.", "The learned potential PET-OMat, finite-difference Hessian to precondition DFT's relaxation, 4 runs (10 atoms): 8 to 12 s each on 4 vCPUs, summing to 40 s.", "ABINIT, r²SCAN relaxation, 4 runs (10 atoms, spin-polarised): from 12 min (3×3×3 k-mesh, 4 steps) to 38 min (48 k-points, 9 steps) on 16 vCPUs, summing to 83 min.", "ABINIT, r²SCAN single point with band energies (10 atoms, 100 k-points, bands at 154 k-points, spin-polarised): 13 min on 16 vCPUs (AMD EPYC).", "Together these used 61 vCPU-hours."]}}